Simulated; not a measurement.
{"formula": "Ca3Al2N4", "space_group": "C2/c", "property": "point defect", "of": {"defect": "Tb on Ca's site", "site": ["Ca", "4e", 0, 0.1014, 0.25]}, "method": {"name": "HSE06 supercell at one k-point, with the atoms held where r²SCAN left them after a search in PBEsol, and corrected for its size, with the 4f electrons of Tb held in the core, as many as Tb³⁺ has", "program": "VASP 6.6.1, with our DFT code for the band gap and the permittivities, and pydefect 0.10.1 for the correction", "known_error": "This sort of defect wasn't checked systematically, but donors' levels deeper than 0.1 eV were 0.3 eV from measured ones on average, and anion vacancies' 0.5 eV; any level at which the 4f shell of Tb gains or loses an electron is missing, and so is any charge that needs one."}, "notes": ["Charges from +1 to −1 were calculated, in a supercell of 72 atoms whose images lie 9.9 Å apart. There, at one mean-value k-point, away from Γ, VASP relaxed nine defect structures with PBEsol, and then, with r²SCAN, the best at each charge that the defect held. A relaxation stops, often at its first step in the second functional, once it is predicted to gain under 4 meV more in the first or 8 meV in the second, and that gain is counted. One that runs out of steps may have up to 50 meV left. The size correction (after Kumagai and Oba) uses a static permittivity of 15 to 20 by axis. Of two sites it is on the one that is lowest at a charge of +1, by 0.09 eV in PBEsol. Its other charges were started only there, and on another site its levels may differ.", "Only the nearest neighbours are listed, so longer bonds may be left out.", "The remaining notes are on the crystal's structure and ground state.", "The gap in r²SCAN is typically 20 to 30% too narrow, by our tests."], "caution": "Some of these results are doubtful; see the notes after them.", "structure": {"cell": {"a": 10.553, "b": 8.23, "c": 5.495, "beta": 92.14}, "sites": [["Ca", "4e", 0, 0.1014, 0.25], ["Ca", "8f", 0.1157, 0.362, 0.546], ["Al", "8f", 0.2047, 0.1187, 0.912], ["N", "8f", 0.1221, 0.319, 0.0194], ["N", "8f", 0.1632, 0.0734, 0.5817]], "relaxed_in": "r²SCAN", "starting_structure": "a measured one from the Crystallography Open Database"}, "values": {"host_band_gap_eV": 3.75, "stable_charges": [1, 0], "further_charges_may_be_stable": true, "transition_levels": [{"charges": "+1/0", "above_valence_band_eV": 3.69, "below_conduction_band_eV": 0.06, "kind": "shallow donor"}]}, "ground_state": {"method": "r²SCAN", "program": "our DFT code", "energy_above_hull_meV_per_atom": 0, "magnetic_order": "none"}, "notes_on_the_results": {"notes": ["VASP then ran HSE06 on two of the defect's structures and on the perfect cell, with the atoms held. Those are the states that were stable in r²SCAN or might become so, and the hybrid hasn't tested any other charge. The valence-band top is the perfect cell's highest level, moved by r²SCAN's step from its k-point to the true top, and the gap of 3.7 eV is HSE06's by our DFT code.", "As the Fermi level rises through the gap, the defect's charge goes from +1 to 0. (+1/0) is shallow: no deeper state of its electron was found, and a hydrogen-like model with a calculated band mass of 1.3 free-electron masses binds it by roughly 0.063 eV. No negative state was found to be stable in the gap (but no starting structure put a second electron into the first one's distortion).", "Counting from the valence-band top, the study from r²SCAN's energies, in the same gap, has (+1/0) at 3.52 eV. That study's energy at a charge of 0 isn't plain r²SCAN's, whose self-interaction tends to spread a carrier. The trapped electron's energy is taken from its orbital, as calculated in the same structure without that carrier. Not all of that study's levels are settled.", "At a charge of +1, it has 6 N at 2.41 to 2.47 Å, 4 Al at 2.93 to 2.97 Å and 2 Ca at 3.01 Å, where Ca had 6 N at 2.45 to 2.57 Å, 4 Al at 2.91 to 2.93 Å and 2 Ca at 2.93 Å.", "The 4f electrons of Tb are held in the core, so any band edge, level or trapping that they would bring is left out. At a charge of −1 the extra electrons spread widely from each of the search's usual starting structures that settled in PBEsol, whose conduction band lies too low. So four distorted starting structures were relaxed again at a k-point where that band lies 0.39 eV higher. None gave a settled structure with those electrons localised in the gap. A DX centre isn't ruled out.", "A shallow level's depth isn't the hybrid's own, since the model takes its mass and permittivity from the study in r²SCAN. HSE06 often makes so wide a gap too narrow, by a few tenths of an eV or, in the widest, by over 2 eV, so levels may lie further from one edge or both than is given, and one just inside the true gap may be missed.", "Another form of this crystal is 5 meV per atom lower, so this one may be unstable to a distortion that this supercell can't hold."]}, "run_times": {"this_property": ["Our DFT code, r²SCAN single point (18 atoms, 48 k-points): 7 s on 4 vCPUs (AMD EPYC).", "Our DFT code, HSE06 single point with band energies (18 atoms, 50 k-points, bands at 2 k-points): 86 s on 16 vCPUs (AMD EPYC).", "Our DFT code, r²SCAN single point with band energies (18 atoms, 90 k-points, bands at 4 k-points): 13 s on 4 vCPUs (AMD EPYC).", "Our DFT code, r²SCAN DFPT Γ-point phonons, permittivity and Born charges with their ground state (18 atoms, 72 k-points, further k-points of its own for the field's response): 33 s on 16 vCPUs (AMD EPYC).", "pydefect, finite-size charge corrections, 12 runs: 2 to 3 s each on 4 vCPUs, summing to 31 s.", "Its runs, timed or not, include those on the perfect crystal, and the semilocal search for the defect's structures."]}}